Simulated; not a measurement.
{"formula": "K2Mn3V2O8(CO3)", "space_group": "P6_3/m", "property": "lattice thermal conductivity", "of": {"temperature_K": 600}, "method": {"name": "the phonons' Boltzmann equation with three-phonon, four-phonon and isotope scattering but none by spins, and wave-like tunnelling between branches, on forces from r²SCAN+U", "program": "The DFT code, phono3py 4.13 and FourPhonon 1.3, with our own scripts for the force constants", "known_error": "In our test of r²SCAN near 300 K on 7 crystals with such strongly damped phonons, it was typically a factor of 1.4 from the measured value, and mostly too low. None of those was a metal or a magnet, or held hydrogen."}, "notes": ["The conductivity is a mean over directions, for the perfect lattice as it is at 0 K, whether or not that survives to this temperature.", "The force constants were fitted to the forces in 38 randomly displaced supercells, with Born charges found by perturbation theory with PBEsol+U, on the crystal as relaxed in that, with a U of 3.9 eV on Mn and 2.4 eV on V.", "The forces are those of the antiferromagnetic state that was calculated, at 0 K. Heat that the spins carry is left out, and so is their scattering of phonons. That scattering would lower the lattice's part, above all where the spins are disordered. In our test at 300 K, MnF₂, MnO and MnTe, and NiO and Fe₂O₃ with a U, came out at 0.7 to 1.4 times their measured conductivities, but Cr₂O₃ at 3.4 times.", "The strongest bonds set the cubic forces' share, which says little of a loosely held atom.", "The carriers' medians are weighted by the heat that each mode carries, and that of the free path needn't be the product of the other two. These medians follow whichever modes still carry the heat, so more scattering can raise them.", "Branches are counted from the lowest at each wavevector.", "The phonons' mesh has 147 wavevectors, and a listed mode's share of the heat is that of all its equivalent wavevectors together. The modes nearest Γ also stand for the longer waves that the mesh misses, so their shares, and those of the lowest frequencies, depend on the mesh. The four-phonon rates are sampled at random, so the lifetime and share of a mode that is scattered mostly that way can be far off.", "Tunnelling between branches is in the conductivity, and is left out of the shares of the heat and of the medians.", "An element's sites are numbered in the order in which the structure lists them.", "The heat capacity and the diffusivity too are the vibrations' alone.", "Wavevectors q are in the reciprocal axes of the conventional cell.", "The remaining notes are on the crystal's structure and ground state.", "In our tests on oxides of divalent Mn or Ni, the gap in r²SCAN with a U was mostly too narrow, by up to 1.8 eV.", "r²SCAN+U can choose the wrong magnetic order, or give one to a crystal that really has none."], "caution": "Some of these results are doubtful; see the notes after them.", "structure": {"cell": {"a": 5.187, "c": 22.362}, "sites": [["K", "4f", "1/3", "2/3", 0.6583], ["Mn", "2a", 0, 0, 0.25], ["Mn", "4f", "1/3", "2/3", 0.004], ["V", "4e", 0, 0, 0.08], ["C", "2c", "1/3", "2/3", 0.25], ["O", "4e", 0, 0, 0.1556], ["O", "6h", 0.0667, 0.4427, 0.25], ["O", "12i", 0.0101, 0.6893, 0.5548]], "relaxed_in": "r²SCAN+U (U = 1.7 eV on Mn and 1 eV on V)", "starting_structure": "a measured one from the Crystallography Open Database"}, "values": {"conductivity_W_per_m_K": 1.4, "conductivity_by_axis_W_per_m_K": {"a": 1.4, "b": 1.4, "c": 1.5}, "isotopically_pure_conductivity_W_per_m_K": 1.4, "conductivity_in_100_nm_grains_W_per_m_K": 1.3, "conductivity_by_axis_within_one_100_nm_grain_W_per_m_K": {"a": 1.3, "b": 1.3, "c": 1.4}, "frequency_below_which_heat_is_carried_in_100_nm_grains_cm-1": {"50%": 65, "90%": 285}, "percent_of_heat_by_the_lowest_three_branches_in_100_nm_grains": 35, "lattice_thermal_diffusivity_mm2_per_s": 0.52, "isochoric_heat_capacity_MJ_per_m3_K": 2.72, "heat_carriers": {"median_free_path_nm": 7.3, "median_speed_km_per_s": 2.8, "median_lifetime_ps": 2.4, "percent_of_heat_capacity_that_carries_half_the_heat": 0.63}, "frequency_below_which_heat_is_carried_cm-1": {"50%": 64, "90%": 252}, "percent_of_heat_by_frequency_cm-1": {"0 to 100": 77, "100 to 200": 11, "200 to 300": 3, "300 to 400": 1, "400 to 500": 0, "500 to 600": 0, "600 to 700": 0, "700 to 800": 2, "over 800": 5}, "percent_of_heat_by_branch": {"1": 13, "2": 17, "3": 6, "4": 6, "5": 21, "6": 2, "7 to 114": 34}, "modes_that_carry_the_most_heat": [{"branch": 5, "at": "q = (1/7, 0, 1/3)", "equivalent_wavevectors": 12, "frequency_cm-1": 65, "speed_km_per_s": 4.8, "lifetime_ps": 2.5, "percent_of_heat": 8.8}, {"branch": 2, "at": "q = (1/7, 0, 1/3)", "equivalent_wavevectors": 12, "frequency_cm-1": 37, "speed_km_per_s": 3.1, "lifetime_ps": 4.8, "percent_of_heat": 6.6}, {"branch": 1, "at": "q = (1/7, 0, 1/3)", "equivalent_wavevectors": 12, "frequency_cm-1": 36, "speed_km_per_s": 3.0, "lifetime_ps": 4.5, "percent_of_heat": 6.1}, {"branch": 5, "at": "q = (1/7, 0, 0)", "equivalent_wavevectors": 6, "frequency_cm-1": 60, "speed_km_per_s": 4.8, "lifetime_ps": 2.9, "percent_of_heat": 6.0}, {"branch": 2, "at": "q = (1/7, 0, 0)", "equivalent_wavevectors": 6, "frequency_cm-1": 33, "speed_km_per_s": 3.1, "lifetime_ps": 6.2, "percent_of_heat": 5.3}, {"branch": 5, "at": "q = (0, 0, 1/3)", "equivalent_wavevectors": 2, "frequency_cm-1": 32, "speed_km_per_s": 6.3, "lifetime_ps": 7.4, "percent_of_heat": 3.5}, {"branch": 1, "at": "q = (1/7, 0, 0)", "equivalent_wavevectors": 6, "frequency_cm-1": 31, "speed_km_per_s": 2.8, "lifetime_ps": 4.5, "percent_of_heat": 3.2}, {"branch": 3, "at": "q = (1/7, 0, 1/3)", "equivalent_wavevectors": 12, "frequency_cm-1": 44, "speed_km_per_s": 3.0, "lifetime_ps": 3.2, "percent_of_heat": 2.5}], "heat_capacity_weighted_anharmonic_linewidth_percent_of_frequency": 6.9, "that_linewidth_without_four_phonon_scattering_percent": 4.3, "cubic_forces_at_classical_thermal_displacements_percent_of_harmonic": 22, "four_phonon_percent_of_heat_carrying_phonons_scattering": 22, "tunnelling_percent_of_conductivity": 42}, "ground_state": {"method": "r²SCAN+U", "program": "dft", "energy_above_hull_meV_per_atom": 0, "magnetic_order": "antiferromagnetic", "kind_of_order_is_decided_in_this_method": false}, "notes_on_the_results": {"notes": ["The conductivity would be 25% higher without four-phonon scattering, and unchanged in the relaxation-time approximation.", "Our own correction for the longest sound waves, which phono3py's mesh samples poorly, gives 9% of the conductivity.", "The grains' walls are taken to scatter every phonon. The conductivity in grains includes 0.60 W/(m K) of tunnelling, which was calculated again with the walls' scattering added to the modes' widths. The values by axis within one grain include tunnelling.", "Tunnelling isn't calculated again for the mean values without four-phonon scattering and with one isotope of each element, but is held at 0.60 W/(m K).", "By the fitted force constants, the lowest optical mode at Γ is 36 cm⁻¹, moving the atoms mostly perpendicular to c, with 34% of its kinetic energy on O (27% on O3), 32% on Mn (32% on Mn2) and 26% on V; and the lowest mode of the waves that double the cell, at A, is 21 cm⁻¹, moving the atoms mostly perpendicular to c, with 33% of its kinetic energy on O (20% on O3), 31% on Mn (23% on Mn2), 20% on V and 13% on K. Under 40 cm⁻¹ the fit can be off by tens of cm⁻¹, and can hide a weak instability. A mode can be low because its atoms are heavy, so these shares needn't show which atom is held most loosely.", "At 600 K its phonons are strongly damped. Heat then also shifts their frequencies, which is left out, and can change the value by a third or more.", "A separate calculation of its harmonic spectrum, by frozen waves, found no imaginary mode at its own wavevectors.", "The remaining notes are on the crystal's structure and ground state.", "The magnetic order is undecided, since the lowest states are too close to rank with confidence.", "The gap depends on the order: in r²SCAN+U and on the same k-points, another state, with a net moment of 5.0 μB per formula unit, has a gap that is 0.06 eV narrower."]}, "run_times": {"this_property": ["Drawing of randomly displaced supercells: 3 s on 4 vCPUs (AMD EPYC).", "r²SCAN+U single point, 42 runs (spin-polarised): from 22 s (114 atoms, 3 k-points) to 1.9 min (190 atoms, 4 k-points) on 16 vCPUs (AMD EPYC), summing to 42 min.", "PBEsol+U single point (38 atoms, 25 k-points, spin-polarised): 32 s on 4 vCPUs (AMD EPYC).", "PBEsol+U single point (38 atoms, 98 k-points, spin-polarised): 29 s on 16 vCPUs (AMD EPYC).", "PBEsol+U relaxation (38 atoms, 25 k-points, spin-polarised, 5 steps): 20 s on 16 vCPUs (AMD EPYC).", "PBEsol+U single point with band energies, 3 runs (38 atoms, 98 k-points, spin-polarised): from 36 s (bands at 14 k-points) to 53 s (bands at 31 k-points) on 16 vCPUs (AMD EPYC), summing to 2.1 min.", "PBEsol+U DFPT permittivity and Born charges with their ground state (38 atoms, 54 k-points, further k-points of its own for the field's response, spin-polarised): 1.9 min on 16 vCPUs (AMD EPYC).", "phono3py and FourPhonon, phonon Boltzmann transport with three-phonon scattering and randomly sampled four-phonon processes, after a fit of force constants to given forces (38 atoms, 147 three-phonon q-points): 5.8 min on 16 vCPUs (AMD EPYC).", "Together these used 14 vCPU-hours."]}}